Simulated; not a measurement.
{"formula": "NaLiPuCl5", "space_group": "C2/c", "property": "magnetic ground state among collinear orders", "method": {"name": "r²SCAN+rVV10", "program": "dft", "known_error": "On compounds of Ce, Yb and the actinides in our tests, it told rightly whether a magnet has a net moment or is an antiferromagnet in 29 of 41, and gave moments to 30 of 43 that have no magnetic order."}, "notes": ["The moments are spins alone, and a site's is that within a sphere whose radius is about 0.4 of its atom's shortest bond.", "The values with spin–orbit coupling rest on a further run, with no atom moved and the spins started along c. All the others leave it out. A small change in an actinide's spin doesn't show that the coupling matters little.", "A partly filled 5f shell has several states in r²SCAN, and a calculation can end in one that is up to 0.1 eV per atom above the lowest, with another gap and another ranking of the magnetic orders.", "The moments on plutonium are the spins alone, without the orbital moment, which opposes the spin and is usually as large or larger. The real moments on plutonium, and their order, may be quite different, or they may vanish. With five 5f electrons plutonium's real moment is about 1 μB at most, and with six it is zero, so a larger spin here doesn't mean a larger real moment.", "r²SCAN puts the filled 5f levels of plutonium too high and the empty ones too low, so the real gap may be much wider than r²SCAN's, as it was by 1.5 to 2 eV in our tests of three dioxides.", "With spin–orbit coupling a gap in r²SCAN+rVV10 is usually too narrow, so it needn't be nearer the real one than the gap without."], "caution": "Some of these results are doubtful; see the notes after them.", "values": {"magnetic_order": "ferromagnetic", "kind_of_order_is_decided_in_this_method": false, "net_moment_μB_per_formula_unit": 5.0, "magnetisation_T": 0.27, "site_moments_μB": {"Pu": 4.7}, "with_spin_orbit": {"sizes_of_spin_moments_μB": {"Pu": 4.54}, "net_spin_moment_μB_per_formula_unit": 4.86}, "without_it_on_the_same_k_points": {"sizes_of_spin_moments_μB": {"Pu": 4.7}, "net_spin_moment_μB_per_formula_unit": 5.0}}, "structure": {"cell": {"a": 8.336, "b": 11.643, "c": 9.644, "beta": 112.76}, "sites": [["Na", "4e", 0, 0.3736, 0.25], ["Li", "4e", 0, 0.6896, 0.25], ["Pu", "4a", 0, 0, 0], ["Cl", "4e", 0, 0.1148, 0.25], ["Cl", "8f", 0.1542, 0.191, 0.6513], ["Cl", "8f", 0.1676, 0.4359, 0.9431]], "relaxed_in": "r²SCAN+rVV10", "starting_structure": "a calculated one from the Alexandria database"}, "ground_state": {"method": "r²SCAN+rVV10", "program": "dft", "energy_above_hull_meV_per_atom": 78}, "notes_on_the_results": {"notes": ["By their coarse meshes of k-points, the list's energies can be several meV off.", "The magnetic order is undecided, since the lowest states are too close to rank with confidence. One of them has opposed spins and no net moment, and the values are for another.", "This is the lowest state found from eight collinear starts. The list's distances and energies, per Pu, are from rougher runs with fewer k-points, on the structure relaxed from parallel spins. With the full k-points, and relaxed only where that promised a gain, the best other state lies 0.2 meV per Pu higher. The list leaves out further states, from +1.5 up."]}}